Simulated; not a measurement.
{"formula": "La2RhPd3Sn4", "space_group": "P-4m2", "property": "optical response and colour of a metal", "method": {"name": "r²SCAN", "program": "dft", "known_error": "In our tests on 21 metals, its reflectance near 633 nm missed the measured one by 4 percentage points in the median, but by 19 to 28 in copper, TiN and AuAl₂, and in an earlier test by 38 in VN."}, "notes": ["The spectrum is that of independent particles, without local fields or spin–orbit coupling. The free electrons' damping isn't calculated, but taken as 0.1 eV. The transitions between bands are smeared by 0.1 eV, and their lifetimes, which would smooth peaks and dips, are left out.", "A reflectance is a flat surface's at normal incidence, and the colour is that of its mirror reflection in daylight. They and ε are means over polarisations. The film is free-standing and has that mean ε, and the sunlight is AM1.5G. The sphere is far smaller than the wavelength, and a value for a range is a mean over photon energy. The dip is the lowest clear local minimum from 390 to 750 nm, and its place is only rough.", "r²SCAN misplaces the f levels of La, so the transitions from or to them are unreliable.", "The lowest plasmon is taken as the first energy at which ε₁ rises through zero with an ε₂ under 2, or under 5 if that zero is sharp. The strongest peak of energy loss can lie far higher. Over 8 eV ε₁ often grazes zero, so the plasmon can be many eV wide, and another zero could have counted. Its energy hasn't been tested against measurement."], "values": {"unscreened_plasma_energy_of_free_electrons_eV": 4.13, "least_unscreened_plasma_energy_over_polarisations_eV": 2.95, "polarisation_of_plasmon_and_onset": "across c", "lowest_plasmon_eV": 12.39, "interband_onset_eV": null, "reflectance_percent": {"450 nm": 35, "550 nm": 52, "633 nm": 54, "650 nm": 55}, "permittivity_at_633_nm": {"ε1": -4.9, "ε2": 14}, "dip_in_reflectance": {"wavelength_nm": 450, "reflectance_percent": 35}, "interband_ε2": {"0.5 eV": 82, "0.75 eV": 36, "1 eV": 23, "1.25 eV": 18, "1.5 eV": 20, "2 eV": 14, "3 eV": 9.3, "5 eV": 7.4}, "plasmonic_quality_−ε1/ε2_at_633_nm": 0.34, "colour_CIELAB": {"L*": 77, "a*": -1, "b*": 16, "C*": 16}, "sunlight_absorbed_by_an_opaque_piece_percent": 42, "daylight_through_a_10_nm_film_percent": 39, "width_of_hyperbolic_range_eV": 0.0, "absorption_of_a_small_sphere_in_water_um2_per_um3": {"400 to 700 nm": 23, "700 to 1350 nm": 6.9}, "mean_interband_ε2_from_800_to_2500_nm": 30}, "structure": {"cell": {"a": 4.583, "c": 10.73}, "sites": [["La", "2g", 0, 0.5, 0.2448], ["Rh", "1a", 0, 0, 0], ["Pd", "1b", 0.5, 0.5, 0], ["Pd", "2g", 0, 0.5, 0.6319], ["Sn", "1c", 0.5, 0.5, 0.5], ["Sn", "1d", 0, 0, 0.5], ["Sn", "2g", 0, 0.5, 0.8764]], "relaxed_in": "r²SCAN", "starting_structure": "a calculated one from the Alexandria database"}, "ground_state": {"method": "r²SCAN", "program": "dft", "energy_above_hull_meV_per_atom": 17, "magnetic_order": "none"}, "notes_on_the_results": {"notes": ["The free electrons' plasma energy is 4.13 eV (4.6 across c and 2.9 along c). The plasmon is given for light polarised across c, where the crystal conducts best. That polarisation's ε₁ first rises through zero at 2.69 eV, but with an ε₂ of 7.2 that is too damped to count as a plasmon. The lowest zero that is sharp, or has little loss, is the plasmon at 12.39 eV.", "Up to 8 eV, the mean ε₂ of the transitions between bands has a local peak of 9.8 at 3.5 eV. For light polarised across c, the ε₂ of the transitions between bands is already over 1 at 0.3 eV, the lowest energy that is looked at, so no onset is given. A clear window, in which it stays under 1 just above the plasmon, is looked for only where the plasmon lies under 5 eV.", "At 633 nm, by axis, ε is −6.9 + 17i across c and −0.87 + 9.0i along c. Depending on the polarisation, it reflects 60% across c and 43% along c, a contrast of 18 points by the unrounded values.", "Between 0.5 and 5 eV, a small sphere of it in water absorbs with its most prominent peak at 2.52 eV, where its cross-section for each volume is 32 μm² per μm³ and ε is −2.4 + 7.0i for the polarisation that absorbs most. By 5 eV that cross-section has risen further, to 56. The sphere's plasmon needs ε₁ near −3.5 and a small ε₂.", "From 4.60 eV to 5.44 eV, ε₁ is negative for one polarisation and positive for another, and that is the widest of several such stretches. But to count as hyperbolic it has to be larger in size than ε₂ in both, and no such range is 0.05 eV wide. Within that stretch it comes nearest at 5.16 eV, where ε is 1.6 + 7.2i across c and −2.5 + 8.1i along c."]}, "run_times": {"this_property": ["r²SCAN single point with independent-particle optics (10 atoms, 256 k-points, 128-point k-mesh for the optics, 186 bands, k·p interpolation between the k-points): 2.8 min on 4 vCPUs (AMD EPYC)."]}}